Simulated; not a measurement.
{"step": "CH3C(CH2)(CH3)NH2* → CH3C(CH2)CH3* + NH2*", "face": "TiN(100)", "about": "Part of a network of reactions for the thermal atomic layer deposition of TiN on itself. The slab was cut from the crystal at rev-vdW-DF2's lattice (a = 4.230 Å), and is 6.4 Å thick, with its lowest 50% of atoms held and N and Ti outermost. In rev-vdW-DF2 it had the lowest surface energy of 6 endings with the film's own formula, of 6 low-index faces that aren't polar, each in its smallest cell. In rev-vdW-DF2's tests of this slab with Cl, CO and an adatom, a finer k-mesh than the energies' moved an energy of adsorption by up to 0.03 eV (1.4%), a wider cell (where the site was the same) by 0.010 eV (0.5%), and more held layers by 0.12 eV (6.2%), where the percentages are of those energies' mean size. Its low work function can bring the program's warning of density in the vacuum, but 7.5 Å more vacuum moved the energies of NH₃, NH₂ and Br by under 0.001 eV (0.1% of their binding). Vibrations are taken on a rigid slab, so by the reduced mass the stretch of a bond to one of its N, other than H's, can be a quarter or more too low.", "method": "Plane-wave PAW DFT in our DFT code. rev-vdW-DF2 made the structures and vibrations, from starts that learned potentials proposed, and r²SCAN+rVV10, optB88-vdW and RPBE are single points on those structures. optB88-vdW is close kin to rev-vdW-DF2, so their agreement shows little, and RPBE has no dispersion, so it binds large fragments too weakly. A star marks what is adsorbed. Each fragment is alone in its cell on a clean face, where a film that grows is crowded and rough. Energies are electronic, with no zero-point energy unless they say so. The slab is Ti48N48, with its lowest 48 atoms held, in a cell of 1.07 nm² by 25 Å, with a dipole correction. Its k-mesh is 2×2 shifted for structures and 3×3 for energies, which are extrapolated from a Gaussian smearing of 0.2 eV. Each energy had a search for lower electronic states. rev-vdW-DF2's also tested for a magnet, and the other methods have spin only where it found one. Wavenumbers are with the slab held still, so by the reduced mass the stretch of a bond to one of its atoms is too low, by up to about half where that atom is much the lighter. Reactants and products are each at their lowest found, and apart, from runs that aren't among those timed here. Atoms count as bonded within 1.22 times the sum of their covalent radii plus 0.1 Å, and hollows of different stacking aren't told apart.", "search": "The learned potential PET-MAD began 18 scans and 40 guesses with the bonds half made, and refined the lowest, which it also tried at 24 other places. Another learned potential climbed from 32 copies of the lowest tops. DFT tried 1 of the lowest paths, and a lower one may exist. Moves between sites and conformers are taken to be faster than the step. One calculator jumped between all these structures, which is the likely cause of any warning on its trajectory's energy.", "known_errors": ["Against 15 barriers of small molecules on Ru, Rh, Ir and NiAl, derived from measurements (three are those of functionals that match molecular beams, one of them RPBE), the mean absolute error was 0.41 eV (46% of the mean size) in rev-vdW-DF2, 0.50 (55%) in r²SCAN+rVV10, 0.35 (39%) in optB88-vdW and 0.16 (18%) in RPBE. On average rev-vdW-DF2 put the 7 from the gas 0.56 eV (77%) too low, the 5 splittings on the surface 0.29 eV (31%) too low and the 3 recombinations 0.28 eV (22%) too high. In rev-vdW-DF2, 29 differences between them of over 0.2 eV (0.87 on average) were 58% off, and 86% had the right sign. So rev-vdW-DF2 missed our pass mark (0.2 eV and 25%, with differences under 50% off and 85% right in sign). RPBE met it. Trends between faces are barely tested. No measured case had a halogen, a precursor or a large ligand, or was on Mo or a silicide.", "A random 162 steps were searched again on PET-MAD alone, about three times as hard and from another seed. In rev-vdW-DF2 its top was over 0.1 eV lower (about 14% of a typical barrier) in 24, and that much higher in 11. Only 10 of the lower ones were converged saddles that lead to the products, and those were at most 0.5 eV lower.", "As a test of the program alone, VASP made r²SCAN+rVV10 single points on the same structures for 1099 steps of smaller fragments without spin. Its barriers differed from our DFT code's by a mean 0.004 eV (0.6% of their mean size), and by at most 0.03."], "outcome": "The top is a saddle that was converged on DFT's forces, with a negative curvature along its mode. DFT relaxations from its two sides gave the structures before and after it. Those could stop at 0.05 eV/Å, so either may be a shelf and no true minimum.", "top_above_the_reactants_eV": {"rev-vdW-DF2": 0.86, "r²SCAN+rVV10": 0.94, "optB88-vdW": 0.81, "RPBE": 0.77, "range": "0.17 eV, 20% of their mean size (0.13 eV without RPBE)"}, "reaction_energy_eV": {"rev-vdW-DF2": 0.14, "r²SCAN+rVV10": 0.15, "optB88-vdW": 0.06, "RPBE": 0.04, "range": "0.11 eV, of values near zero (0.09 eV without RPBE)", "signs": "agree"}, "rates": {"about": "By transition-state theory, at kT/h over the highest in free energy of the top and the two sides, with no tunnelling, diffusion or count of equivalent paths. Where two fragments meet, a constant is per site, and is to be multiplied by both coverages. The adsorbate's atoms vibrate harmonically on a rigid slab, with imaginary modes and those under 50 cm⁻¹ raised to that, which understates the entropy of what is loosely bound.", "°C": [200, 300, 400], "forward": {"rev-vdW-DF2_zero_point_change_to_the_top_eV": -0.11, "rev-vdW-DF2_prefactor_over_the_top_at_300_°C_per_s": "5.4e+13", "log10_rate_constant_per_s": {"rev-vdW-DF2": [5.6, 7.1, 8.2], "r²SCAN+rVV10": [4.8, 6.5, 7.7], "optB88-vdW": [6.1, 7.6, 8.6], "RPBE": [6.6, 8.0, 8.9], "range": [1.8, 1.5, 1.2], "range_without_RPBE": [1.3, 1.1, 0.9]}}, "backward": {"rev-vdW-DF2_zero_point_change_to_the_top_eV": 0.02, "rev-vdW-DF2_prefactor_over_the_top_at_300_°C_per_s": "3.6e+11", "log10_rate_constant_per_s": {"rev-vdW-DF2": [3.7, 5.1, 6.0], "r²SCAN+rVV10": [3.1, 4.5, 5.5], "optB88-vdW": [3.4, 4.8, 5.7], "RPBE": [3.7, 5.0, 5.9], "range": [0.6, 0.6, 0.5], "range_without_RPBE": [0.6, 0.6, 0.5]}}}, "in_rev-vdW-DF2": {"apart": {"CH3C(CH2)(CH3)NH2*": "C to 1 Ti; N to 1 Ti", "CH3C(CH2)CH3*": "no bond to the slab", "NH2*": "N to 1 Ti"}, "along_the_path": {"before": {"eV_against_the_top_on_the_structures_mesh": -0.86, "parting_C4–N13_Å": 1.52, "bonded": "C to 1 Ti; N to 1 Ti"}, "top": {"eV_against_the_top_on_the_structures_mesh": 0.0, "parting_C4–N13_Å": 2.24, "bonded": "C to 1 Ti; N to 1 Ti"}, "after": {"eV_against_the_top_on_the_structures_mesh": -0.46, "parting_C4–N13_Å": 3.53, "bonded": "N to 1 Ti"}}, "at_the_top": {"bonds_to_the_slab_Å": {"C1–Ti(s)": [2.44], "N13–Ti(s)": [2.07]}, "own_bonds_Å": {"C1–C4": 1.4, "C4–C5": 1.51, "C4–C9": 1.51}, "bader_charge_e": -0.58, "bader_charges_e": {"C1": -0.25, "C4": 0.08, "C5": 0.04, "C9": 0.04, "N13": -1.06}, "work_function_eV": {"clean": 3.17, "with_it": 3.04}, "d_band_centre_of_the_bonded_atoms_when_clean_eV": 0.79, "largest_move_of_a_slab_atom_Å": 0.21, "wavenumbers_cm-1": "270i 55 80 94 120 159 189 229 265 276 372 382 436 441 492 632 653 691 728 805 907 958 1008 1014 1045 1260 1327 1342 1359 1421 1426 1429 1444 1479 1488 2914 2919 2975 2979 2985 3008 3017 3076 3340 3433", "structure_Å": "C1 0.00 0.00 2.42; H2 0.16 1.07 2.56; H3 -1.03 -0.30 2.18; C4 0.73 -0.88 3.22; C5 1.59 -0.31 4.31; H6 0.94 0.01 5.15; H7 2.13 0.59 3.97; H8 2.32 -1.03 4.71; C9 0.15 -2.25 3.48; H10 -0.22 -2.70 2.55; H11 0.88 -2.93 3.94; H12 -0.70 -2.15 4.18; N13 2.51 -1.68 2.13; H14 3.21 -1.04 2.51; H15 2.68 -2.58 2.59; Ti(s) 0.02 -0.04 -0.02; Ti(s) 2.50 -1.70 0.06"}}, "run_times": ["a search for a fragment's poses with the learned potential PET-MAD (111 atoms): 670 s on 16 vCPUs (AMD EPYC).", "a search for a step's saddles with the learned potential PET-MAD (111 atoms): 1,820 s on 16 vCPUs (AMD EPYC).", "rev-vdW-DF2 search for a saddle and its ends in our DFT code, with the learned potential PET-MAD choosing the steps (111 atoms): 1,289 s on 16 vCPUs (Intel Xeon).", "rev-vdW-DF2 relaxation of a slab in our DFT code (96 atoms): 72 s on 16 vCPUs (Intel Xeon).", "rev-vdW-DF2 single point on a slab in our DFT code, with a search for lower electronic states, 3 runs (96 to 111 atoms): 53 to 526 s each on 16 vCPUs (AMD EPYC, Intel Xeon).", "r²SCAN+rVV10 single point on a slab in our DFT code, with a search for lower electronic states, 2 runs (96 to 111 atoms): 141 to 202 s each on 16 vCPUs (AMD EPYC).", "optB88-vdW single point on a slab in our DFT code, with a search for lower electronic states, 2 runs (96 to 111 atoms): 53 to 116 s each on 16 vCPUs (AMD EPYC, Intel Xeon).", "RPBE single point on a slab in our DFT code, with a search for lower electronic states, 2 runs (96 to 111 atoms): 125 to 153 s each on 16 vCPUs (Intel Xeon).", "searches for saddles and their ends with a learned potential, and not DFT (111 atoms): 26 s on one shared H100.", "rev-vdW-DF2 force constants of an adsorbate by finite differences in our DFT code, 3 runs (111 atoms): 539 to 926 s each on 16 vCPUs (AMD EPYC, Intel Xeon)."]}